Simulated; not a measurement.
{"material": "amorphous In₄₈Sn₂₀W₂₀Zn₁₂ oxide", "family": "amorphous oxide semiconductors", "design": {"base": "In", "second": "W", "second_percent": 20, "third": "Sn", "third_percent": 20, "fourth": "Zn", "fourth_percent": 12}, "nominal_atomic_percent": {"In": 16.9, "O": 64.79, "Sn": 7.04, "W": 7.04, "Zn": 4.23}, "method": "One cell of this glass, which learned potentials quenched from the melt and DFT then relaxed. One cell's values scatter about the glass's. Springs kept the hot anions from pairing. So fast a quench leaves more disorder than a real glass has, and the composition may really crystallise or unmix. VASP then calculated the cells in r²SCAN+rVV10 at one k-point, without spin. A cell counts as relaxed if no force is over 0.15 eV/Å. A learned potential proposes how the ions follow a strain or a field, and directions in which it slides are pinned. That can leave one cell's modulus a fifth too high. The moduli are Voigt's averages, an upper bound. Neighbours are counted within 1.32 times the cation's usual distance to its three nearest anions, and their means are over the cations. The mean bond length averages each kind of bond's median. The formation energy is from the elements' crystals and molecules, whose runs had their own cutoff and k-meshes, with no correction. The electrons' responses are plain r²SCAN's. ε∞ is from our DFT code, by perturbation theory on a 3×3×3 mesh, with the cells as VASP had relaxed them. The ions' part of κ is VASP's, with Born charges from a finite field at one k-point. The spectrum is VASP's, of independent electrons on a 3×3×3 mesh, with the empty bands raised by HSE06's shift. Tauc's line is fitted where α is 30,000 to 200,000 per cm, and no gap is given where it ends well below the cells' lowest transitions. The index is at 633 nm, from our DFT code's ε∞, with that spectrum's dispersion.", "check_against_measurements": {"summary": "Against measurements on dense films and bulk glasses of oxides and oxynitrides, this method's mean error, and its root-mean-square error in a change, were: density 1% low and 5% (45 cases); Young's modulus 18% low and 21% (29 cases); index 1% high and 3% (34 cases); dielectric constant κ 3% low and 37% (76 cases); Tauc gap 13% low and 23% (31 cases, and 1 with no value). Over amorphous materials of all sorts, they were 1% high and 2% for 50 bond lengths, and 1% high and 13% for 53 coordination numbers. No formation energy or thermal conductivity was compared. Those cases had ε∞ from VASP's finite field at one k-point, so the index and κ with our DFT code's ε∞ haven't been compared with measurements.", "properties": {"density": {"bar": "met", "least_change_taken_as_resolved": "12%"}, "Young's modulus": {"bar": "missed, with an error in a change of 21% (23% among films), against a bar of 11% and 64% for predicting no change", "least_change_taken_as_resolved": "26%"}, "refractive index": {"bar": "missed, with an error in a change of 4.1% among films, against a bar of 3.5% and 19% for predicting no change", "least_change_taken_as_resolved": "7%"}, "dielectric constant κ": {"bar": "missed, with an error in a change of 37% (45% among films), against a bar of 15% and 90% for predicting no change", "least_change_taken_as_resolved": "57%"}, "mean bond length": {"bar": "missed, with an error in a change of 2.7% among films, against a bar of 2% and 22% for predicting no change", "least_change_taken_as_resolved": "4%"}, "mean coordination number": {"bar": "missed, with an error in a change of 13% (15% among films), against a bar of 10% and 69% for predicting no change", "least_change_taken_as_resolved": "17%"}}}, "atoms_in_the_cell": {"In": 18, "O": 66, "Sn": 7, "W": 7, "Zn": 4}, "density_g_per_cm3": 6.848, "youngs_modulus_gpa": 95.279, "mean_coordination": 5.5, "mean_bond_length_angstrom": 2.072, "formation_energy_ev_per_atom": -1.894, "static_dielectric_constant": 16.946, "refractive_index": 2.122, "tauc_gap_ev": 3.38, "bulk_modulus_gpa": 83.452, "shear_modulus_gpa": 36.374, "electronic_dielectric_constant": 4.296, "hse06_gap_between_levels_at_gamma_ev": 3.083, "failures": [], "structure_from_the_learned_potential": {"cubic_cell_side_angstrom": 11.043, "positions_angstrom": {"In": [[9.806, 0.153, 10.707], [0.321, 2.938, 9.425], [4.682, 8.986, 3.311], [0.818, 6.554, 10.937], [4.776, 10.203, 6.612], [6.874, 1.403, 5.687], [2.068, 4.465, 6.213], [3.586, 1.961, 7.906], [8.884, 5.455, 5.705], [9.099, 8.071, 1.545], [3.541, 8.158, 0.379], [6.95, 4.045, 3.395], [3.444, 0.837, 0.49], [6.079, 3.423, 10.755], [0.902, 2.466, 1.722], [8.958, 4.482, 0.781], [5.924, 6.868, 6.067], [3.458, 4.611, 2.195]], "O": [[5.265, 7.375, 10.147], [6.082, 10.429, 2.465], [0.713, 9.785, 3.83], [6.451, 10.141, 10.062], [2.444, 1.235, 9.576], [9.279, 9.67, 6.162], [8.648, 11.007, 8.901], [8.448, 5.235, 7.685], [6.935, 2.946, 7.02], [2.776, 10.99, 7.178], [4.271, 1.293, 2.585], [1.071, 4.487, 10.612], [4.848, 5.81, 7.353], [4.578, 3.414, 9.233], [0.254, 0.698, 6.025], [1.533, 5.662, 4.435], [8.144, 0.486, 1.108], [2.433, 8.422, 8.373], [2.216, 6.308, 7.114], [11.023, 7.192, 8.985], [8.912, 1.136, 5.871], [0.394, 3.429, 5.647], [8.181, 7.942, 8.951], [8.003, 7.421, 6.035], [10.603, 2.018, 0.109], [0.688, 9.068, 6.597], [6.78, 10.341, 5.627], [2.891, 2.993, 0.697], [9.614, 4.228, 9.789], [5.561, 1.384, 0.438], [3.137, 9.436, 2.076], [7.298, 8.076, 0.433], [3.73, 3.223, 6.046], [5.71, 8.597, 7.794], [9.855, 5.962, 3.971], [1.476, 8.52, 0.193], [4.789, 7.294, 1.908], [7.344, 3.109, 1.493], [6.743, 5.085, 5.214], [7.626, 5.723, 2.227], [7.483, 2.339, 9.721], [8.582, 8.906, 3.479], [4.815, 3.759, 3.594], [10.792, 4.342, 2.127], [0.074, 7.549, 2.425], [2.044, 3.586, 8.248], [3.653, 10.049, 10.389], [10.056, 2.252, 7.912], [0.18, 10.647, 9.006], [2.31, 3.219, 3.311], [7.008, 1.766, 3.574], [2.358, 1.073, 4.556], [1.555, 0.485, 1.332], [2.918, 6.305, 10.13], [3.571, 9.386, 5.131], [4.881, 1.127, 5.176], [6.126, 8.187, 4.553], [4.833, 4.861, 0.662], [10.713, 6.481, 6.449], [7.267, 5.237, 10.532], [10.244, 9.743, 1.055], [8.947, 3.456, 4.755], [9.768, 6.475, 0.297], [5.39, 0.756, 7.775], [1.922, 5.941, 1.805], [10.674, 1.758, 3.406]], "Sn": [[3.002, 4.285, 10.106], [1.083, 9.631, 1.916], [2.155, 10.29, 9.066], [8.421, 3.381, 8.356], [9.976, 0.127, 7.442], [6.264, 6.379, 0.86], [1.734, 10.37, 5.379]], "W": [[0.381, 5.859, 3.088], [6.597, 8.505, 9.487], [0.803, 7.445, 7.404], [6.672, 0.968, 1.902], [3.747, 2.099, 4.081], [7.982, 9.003, 5.137], [10.286, 2.209, 5.046]], "Zn": [[9.055, 6.206, 9.373], [5.477, 4.123, 6.653], [3.756, 6.945, 8.467], [6.802, 0.704, 9.049]]}}, "structure_relaxed_by_dft": {"cubic_cell_side_angstrom": 11.009, "positions_angstrom": {"In": [[9.704, 0.172, 10.674], [0.349, 2.895, 9.401], [4.64, 8.912, 3.329], [0.82, 6.549, 10.876], [4.723, 10.132, 6.636], [6.83, 1.374, 5.681], [2.044, 4.476, 6.195], [3.52, 1.94, 7.886], [8.901, 5.426, 5.683], [9.07, 8.029, 1.545], [3.525, 8.136, 0.38], [6.96, 4.041, 3.395], [3.432, 0.849, 0.501], [6.057, 3.396, 10.725], [0.901, 2.476, 1.709], [8.946, 4.454, 0.758], [5.971, 6.831, 6.124], [3.459, 4.627, 2.209]], "O": [[5.238, 7.368, 10.15], [6.023, 10.349, 2.455], [0.685, 9.745, 3.819], [6.44, 10.139, 10.041], [2.352, 1.245, 9.564], [9.261, 9.668, 6.112], [8.578, 10.988, 8.842], [8.399, 5.239, 7.655], [6.919, 2.903, 7.03], [2.718, 10.95, 7.177], [4.321, 1.32, 2.578], [1.076, 4.462, 10.59], [4.909, 5.752, 7.409], [4.554, 3.367, 9.2], [0.254, 0.708, 5.996], [1.602, 5.678, 4.385], [8.094, 0.479, 1.13], [2.424, 8.398, 8.336], [2.312, 6.323, 7.056], [10.999, 7.174, 8.94], [8.871, 1.142, 5.826], [0.41, 3.409, 5.569], [8.186, 7.963, 8.916], [8.04, 7.393, 6.009], [10.535, 2.024, 0.124], [0.663, 9.003, 6.543], [6.737, 10.285, 5.672], [2.894, 2.984, 0.702], [9.622, 4.23, 9.742], [5.54, 1.37, 0.414], [3.103, 9.374, 2.082], [7.269, 8.043, 0.414], [3.702, 3.207, 6.01], [5.666, 8.526, 7.804], [9.862, 6.021, 3.969], [1.466, 8.558, 0.122], [4.757, 7.225, 1.938], [7.311, 3.108, 1.501], [6.74, 5.062, 5.217], [7.616, 5.738, 2.214], [7.503, 2.331, 9.726], [8.534, 8.915, 3.44], [4.813, 3.772, 3.595], [10.766, 4.353, 2.127], [0.103, 7.561, 2.373], [2.029, 3.591, 8.202], [3.659, 10.04, 10.356], [10.03, 2.249, 7.871], [0.132, 10.608, 8.984], [2.308, 3.213, 3.296], [6.976, 1.738, 3.573], [2.341, 1.059, 4.49], [1.551, 0.491, 1.348], [2.903, 6.303, 10.087], [3.534, 9.333, 5.13], [4.836, 1.094, 5.182], [6.109, 8.141, 4.572], [4.794, 4.84, 0.624], [10.788, 6.311, 6.446], [7.242, 5.215, 10.488], [10.186, 9.717, 1.032], [8.917, 3.464, 4.687], [9.74, 6.458, 0.281], [5.312, 0.749, 7.771], [1.932, 5.96, 1.768], [10.621, 1.712, 3.358]], "Sn": [[3.01, 4.285, 10.09], [1.053, 9.607, 1.899], [2.098, 10.238, 9.094], [8.406, 3.385, 8.341], [9.93, 0.141, 7.41], [6.227, 6.344, 0.852], [1.716, 10.344, 5.355]], "W": [[0.409, 5.875, 3.063], [6.603, 8.492, 9.502], [0.849, 7.404, 7.367], [6.603, 0.941, 1.919], [3.74, 2.111, 4.089], [7.951, 8.975, 5.112], [10.248, 2.191, 4.997]], "Zn": [[9.061, 6.213, 9.315], [5.457, 4.074, 6.655], [3.81, 6.946, 8.45], [6.742, 0.743, 9.011]]}}, "run_times": ["r²SCAN response to a field in our DFT code, 4 runs (97 to 102 atoms): 32 to 38 s each on one H100."]}